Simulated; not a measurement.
{"material": "amorphous Si₈₈Y₁₂ oxide", "family": "silicate glasses and oxynitrides", "design": {"base": "Si", "second": "Y", "second_percent": 12, "third": null, "third_percent": 0, "fourth": null, "fourth_percent": 0, "nitrogen": 0}, "nominal_atomic_percent": {"O": 65.99, "Si": 29.93, "Y": 4.08}, "method": "One cell of this glass, which learned potentials quenched from the melt and DFT then relaxed. One cell's values scatter about the glass's. Springs kept the hot anions from pairing. So fast a quench leaves more disorder than a real glass has, and the composition may really crystallise or unmix. VASP then calculated the cells in r²SCAN+rVV10 at one k-point, without spin. A cell counts as relaxed if no force is over 0.15 eV/Å. A learned potential proposes how the ions follow a strain or a field, and directions in which it slides are pinned. That can leave one cell's modulus a fifth too high. The moduli are Voigt's averages, an upper bound. Neighbours are counted within 1.32 times the cation's usual distance to its three nearest anions, and their means are over the cations. The mean bond length averages each kind of bond's median. The formation energy is from the elements' crystals and molecules, whose runs had their own cutoff and k-meshes, with no correction. The electrons' responses are plain r²SCAN's. The spectrum is of independent electrons on a finer mesh, with the empty bands raised by HSE06's shift. Tauc's line is fitted where α is 30,000 to 200,000 per cm, and no gap is given where it ends well below the cells' lowest transitions. The index is at 633 nm, from ε∞ in a finite field, with that spectrum's dispersion.", "check_against_measurements": {"summary": "Against measurements on dense films and bulk glasses of oxides and oxynitrides, this method's mean error, and its root-mean-square error in a change, were: density 1% low and 5% (45 cases); Young's modulus 18% low and 21% (29 cases); index 1% high and 3% (34 cases); dielectric constant κ 3% low and 37% (76 cases); Tauc gap 13% low and 23% (31 cases, and 1 with no value). Over amorphous materials of all sorts, they were 1% high and 2% for 50 bond lengths, and 1% high and 13% for 53 coordination numbers. No formation energy or thermal conductivity was compared.", "properties": {"density": {"bar": "met", "least_change_taken_as_resolved": "12%"}, "Young's modulus": {"bar": "missed, with an error in a change of 21% (23% among films), against a bar of 11% and 64% for predicting no change", "least_change_taken_as_resolved": "26%"}, "refractive index": {"bar": "missed, with an error in a change of 4.1% among films, against a bar of 3.5% and 19% for predicting no change", "least_change_taken_as_resolved": "7%"}, "dielectric constant κ": {"bar": "missed, with an error in a change of 37% (45% among films), against a bar of 15% and 90% for predicting no change", "least_change_taken_as_resolved": "57%"}, "Tauc gap": {"bar": "missed, with an error in a change of 23%, against a bar of 9% and 39% for predicting no change", "least_change_taken_as_resolved": "26%"}, "mean bond length": {"bar": "missed, with an error in a change of 2.7% among films, against a bar of 2% and 22% for predicting no change", "least_change_taken_as_resolved": "4%"}, "mean coordination number": {"bar": "missed, with an error in a change of 13% (15% among films), against a bar of 10% and 69% for predicting no change", "least_change_taken_as_resolved": "17%"}}}, "atoms_in_the_cell": {"O": 66, "Si": 30, "Y": 4}, "density_g_per_cm3": 2.595, "youngs_modulus_gpa": 64.632, "mean_coordination": 4.176, "mean_bond_length_angstrom": 1.723, "formation_energy_ev_per_atom": -3.045, "bulk_modulus_gpa": 40.884, "shear_modulus_gpa": 26.134, "failures": [], "structure_from_the_learned_potential": {"cubic_cell_side_angstrom": 11.328, "positions_angstrom": {"O": [[2.335, 10.157, 8.816], [7.607, 2.94, 3.13], [10.679, 1.835, 11.128], [6.453, 7.949, 1.321], [6.527, 2.872, 0.735], [6.191, 5.374, 5.572], [6.142, 6.156, 10.696], [3.092, 2.767, 9.64], [3.544, 2.146, 0.839], [3.143, 5.699, 4.649], [5.244, 2.28, 5.682], [2.778, 3.097, 3.156], [5.575, 4.576, 2.667], [9.087, 10.391, 0.606], [10.646, 3.537, 7.009], [5.777, 9.999, 8.921], [3.132, 0.4, 2.857], [9.095, 0.818, 2.758], [10.396, 5.308, 10.28], [8.978, 1.589, 7.559], [4.629, 0.793, 10.042], [0.951, 3.942, 0.196], [3.873, 9.738, 10.803], [9.669, 9.642, 3.129], [9.341, 2.436, 5.028], [0.192, 0.09, 8.035], [3.992, 5.32, 9.578], [7.855, 8.283, 10.56], [3.58, 3.896, 7.432], [1.235, 5.383, 6.479], [5.17, 2.055, 2.851], [0.897, 3.28, 4.873], [7.744, 7.988, 4.318], [10.053, 7.094, 3.254], [0.282, 8.04, 8.917], [6.176, 10.397, 0.207], [10.338, 8.202, 11.218], [7.373, 0.831, 4.728], [1.469, 4.777, 9.115], [1.161, 6.608, 11.009], [9.475, 9.988, 9.354], [2.147, 0.446, 10.817], [5.847, 3.523, 9.63], [8.221, 3.992, 10.375], [9.838, 3.974, 1.151], [1.628, 10.063, 6.452], [0.913, 7.117, 4.543], [7.255, 10.243, 2.482], [2.827, 0.985, 7.382], [8.387, 6.115, 0.639], [5.96, 0.216, 6.89], [9.545, 8.644, 5.683], [5.033, 11.112, 4.535], [8.054, 3.988, 6.866], [1.327, 9.23, 11.1], [6.339, 5.593, 8.175], [6.978, 9.09, 6.717], [0.703, 5.043, 2.92], [10.455, 5.209, 4.985], [0.393, 2.508, 2.28], [7.55, 1.441, 10.041], [4.711, 9.656, 2.342], [3.075, 9.464, 4.386], [4.326, 9.503, 6.746], [2.61, 7.659, 6.388], [8.14, 6.69, 6.739]], "Si": [[11.188, 6.1, 3.841], [9.317, 8.336, 3.972], [7.074, 2.852, 10.548], [2.053, 6.422, 5.51], [9.169, 9.217, 10.759], [9.199, 4.879, 11.301], [7.171, 5.346, 6.798], [5.172, 10.561, 10.305], [7.193, 7.098, 0.147], [9.198, 2.842, 6.63], [3.973, 10.485, 3.509], [1.173, 3.504, 3.294], [0.159, 4.318, 5.901], [2.972, 4.268, 8.863], [7.94, 8.054, 5.942], [8.4, 1.778, 3.897], [3.614, 1.891, 2.424], [6.126, 9.517, 1.586], [11.103, 2.963, 0.829], [1.76, 11.199, 7.69], [2.94, 9.169, 5.975], [5.605, 5.183, 9.529], [0.679, 5.15, 10.482], [5.75, 9.974, 7.31], [8.793, 10.657, 2.196], [2.376, 10.203, 10.416], [5.903, 0.857, 5.341], [3.292, 1.579, 10.706], [6.253, 3.212, 2.278], [0.455, 7.98, 10.515]], "Y": [[9.609, 0.942, 9.485], [10.799, 9.375, 7.588], [4.675, 4.297, 4.625], [4.617, 2.044, 7.842]]}}, "structure_relaxed_by_dft": {"cubic_cell_side_angstrom": 11.298, "positions_angstrom": {"O": [[2.344, 10.138, 8.799], [7.593, 2.947, 3.119], [10.641, 1.812, 11.097], [6.443, 7.937, 1.332], [6.517, 2.832, 0.722], [6.181, 5.373, 5.556], [6.106, 6.137, 10.681], [3.075, 2.775, 9.607], [3.54, 2.168, 0.834], [3.124, 5.679, 4.633], [5.25, 2.298, 5.661], [2.774, 3.095, 3.157], [5.559, 4.571, 2.624], [9.06, 10.363, 0.593], [10.616, 3.511, 7.016], [5.779, 9.976, 8.907], [3.109, 0.408, 2.844], [9.093, 0.83, 2.735], [10.36, 5.296, 10.256], [8.94, 1.548, 7.513], [4.625, 0.81, 10.016], [0.944, 3.92, 0.194], [3.877, 9.725, 10.79], [9.658, 9.614, 3.106], [9.335, 2.44, 5.007], [0.193, 0.101, 8.044], [3.963, 5.32, 9.541], [7.826, 8.248, 10.525], [3.572, 3.9, 7.395], [1.237, 5.356, 6.476], [5.165, 2.047, 2.842], [0.883, 3.253, 4.869], [7.718, 7.964, 4.293], [10.017, 7.063, 3.23], [0.288, 8.021, 8.897], [6.177, 10.392, 0.219], [10.31, 8.172, 11.199], [7.369, 0.831, 4.704], [1.441, 4.763, 9.079], [1.164, 6.586, 10.993], [9.455, 9.947, 9.32], [2.144, 0.456, 10.798], [5.814, 3.511, 9.601], [8.197, 3.969, 10.336], [9.805, 3.948, 1.153], [1.623, 10.047, 6.444], [0.892, 7.093, 4.552], [7.247, 10.228, 2.493], [2.831, 0.995, 7.368], [8.349, 6.085, 0.65], [5.953, 0.226, 6.87], [9.526, 8.613, 5.656], [5.008, 11.101, 4.527], [8.025, 3.961, 6.86], [1.322, 9.216, 11.084], [6.326, 5.581, 8.16], [6.965, 9.067, 6.694], [0.69, 5.018, 2.915], [10.421, 5.185, 4.987], [0.394, 2.482, 2.276], [7.517, 1.414, 9.986], [4.697, 9.643, 2.339], [3.06, 9.44, 4.38], [4.318, 9.483, 6.739], [2.606, 7.637, 6.387], [8.135, 6.668, 6.725]], "Si": [[11.146, 6.076, 3.835], [9.296, 8.311, 3.951], [7.049, 2.828, 10.503], [2.046, 6.403, 5.508], [9.142, 9.183, 10.726], [9.165, 4.857, 11.275], [7.159, 5.33, 6.785], [5.174, 10.55, 10.285], [7.163, 7.075, 0.156], [9.172, 2.821, 6.612], [3.95, 10.465, 3.502], [1.168, 3.484, 3.293], [0.156, 4.294, 5.905], [2.946, 4.268, 8.821], [7.918, 8.026, 5.92], [8.394, 1.783, 3.876], [3.607, 1.894, 2.416], [6.115, 9.505, 1.595], [11.069, 2.937, 0.828], [1.759, 11.183, 7.68], [2.932, 9.148, 5.971], [5.574, 5.174, 9.504], [0.673, 5.136, 10.456], [5.743, 9.955, 7.296], [8.783, 10.637, 2.183], [2.377, 10.182, 10.4], [5.898, 0.866, 5.321], [3.285, 1.593, 10.674], [6.244, 3.203, 2.256], [0.46, 7.961, 10.497]], "Y": [[9.591, 0.924, 9.444], [10.778, 9.348, 7.562], [4.674, 4.302, 4.589], [4.618, 2.059, 7.817]]}}, "run_times": ["melt and quench on the learned potential PET-MAD-S 1.6 (with VASP's single points, to correct its pressure), 6 runs (100 atoms): 4,689 to 6,181 s each on 4 vCPUs (AMD EPYC, Intel Xeon).", "r²SCAN+rVV10 relaxation in VASP, 6 runs (100 atoms): 278 to 622 s each on 16 vCPUs (AMD EPYC, Intel Xeon).", "r²SCAN response to a field in VASP, 4 runs (100 atoms): 1,241 to 2,283 s each on 16 vCPUs (AMD EPYC, Intel Xeon).", "r²SCAN+rVV10 force constants in VASP, 4 runs (100 atoms): 629 to 836 s each on 16 vCPUs (AMD EPYC, Intel Xeon).", "r²SCAN+rVV10 elastic constants in VASP, 5 runs (100 atoms): 908 to 1,884 s each on 16 vCPUs (AMD EPYC, Intel Xeon).", "HSE06 levels in VASP, 4 runs (100 atoms): 142 to 246 s each on 16 vCPUs (AMD EPYC).", "r²SCAN optical spectrum in VASP, 4 runs (100 atoms): 540 to 704 s each on 16 vCPUs (AMD EPYC).", "r²SCAN response to a field in VASP (again, by damped steps, as the Born charges had missed their sum rule), 2 runs (100 atoms): 1,736 to 3,358 s each on 16 vCPUs (AMD EPYC, Intel Xeon).", "r²SCAN+rVV10 elastic constants in VASP, with no result: 735 s on 16 vCPUs (Intel Xeon)."]}